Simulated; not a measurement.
{"subject": "Diffusion of one Co adatom on Pd(111)", "series": ["Adatoms on Pd(111), in which the adatom changes", "Co adatoms on metals' close-packed faces, in which the substrate's metal changes"], "substrate": "The cell has Pd₆₄ and one adatom, in 10.96 × 10.96 Å at 60°, and is 22.1 Å high. It was cut from the fcc crystal (a = 3.875 Å in PBEsol), with close-packed rows along x, and its lowest 32 atoms are held. The clean slab was relaxed in each semilocal method, also from one random shake, which found nothing lower by over 0.02 eV. No other reconstruction was tried, whatever the real face does.", "method": {"PBEsol": "Plane-wave PAW in the DFT code, with a cutoff of 420 eV (the middle of a smooth one), 3 × 3 k-points centred on Γ, Gaussian smearing of 0.15 eV extrapolated to zero, and a dipole correction. Spin is collinear, with a free moment. Each site and saddle is converged to 0.03 eV/Å on DFT's own forces, and each saddle's DFT curvature along its path is negative or nearly zero, unless a doubt says otherwise. Forces had an SCF tolerance of 1e-6 eV an atom, which is looser than the default. Each energy had the default, and the program's search for lower electronic states. In a magnetic slab that search keeps the order of the slab's moments.", "r²SCAN+rVV10": "Converged in the same way at its own lattice constant (+0.4%), with a cutoff of 510 eV. Its points began at PBEsol's, and it had no search of its own for other sites or paths.", "RPBE": "Converged in the same way at its own lattice constant (+2.7%), with a cutoff of 420 eV. Its points began at PBEsol's, and it had no search of its own for other sites or paths.", "search": "The learned potential PET-OMat-S v1.0.0, corrected to this case's 11 PBEsol points, proposed the structures. From 6 unlike places it found 2 sites and traced 1 path between sites, and 4 exchanges with one surface atom, of which DFT followed the lowest if it came within about 0.6 eV of the hops. Every energy here is DFT's, but which sites a saddle joins, and the stability of each point in other directions, rest on that corrected potential. An exchange that DFT didn't follow can still end far below the adatom's lowest site.", "left_out": "The energies have no zero-point or thermal part, and no spin–orbit coupling. The cell is neutral, and the surface has no defects but those named."}, "known_errors": ["Against 87 measured barriers on flat faces, mostly of metals, r²SCAN+rVV10's median error is 26% (0.08 eV), more often too high than too low, which misses our mark of 20%. Between cases that share an adatom or a substrate and differ by over 0.1 eV, it has the right order in 169 of 186 pairs, with a mean error of 47% of the mean difference. The measurements have errors too, and those of different laboratories sometimes differ severalfold. On the 67 that all three have, the median errors are 25% in r²SCAN+rVV10, 26% in PBEsol and 19% in RPBE.", "Against 26 measured adsorption energies of metal atoms, nearly all on metals, r²SCAN+rVV10's median error is 26% (0.53 eV; always guessing the measured median gives 15%), and it binds too strongly in 21. That misses our mark of 10%.", "A harder search from other starts, begun on another potential, was made for 24 random cases of this sort. It changed none of 31 barriers by over 0.03 eV, and 2 more had a value in only one of the searches. Rearranged structures are only met by chance, and it met one over 0.1 eV below the usual search's lowest in 1 of those cases. In one its lowest site was 1.6 eV (20%) higher.", "In 15 random cases on flat metals, two more layers with a finer k-mesh and more vacuum changed barriers by a mean of 0.01 eV (2% of their mean size) and at most 0.03 eV, and adsorption energies by a mean of 0.04 eV (1% or less of their mean size) and at most 0.14 eV. In 1 case the larger cell gave no barrier. In one more the two cells' lowest sites were unlike structures, 2.8 eV apart.", "In 11 random cases on flat metals, a wider cell changed barriers by a mean of 0.01 eV (3% of their mean size) and at most 0.07 eV, and adsorption energies by a mean of 0.04 eV (1% of their mean size) and at most 0.11 eV. In one more the two cells' lowest sites were unlike structures, 1.1 eV apart."], "meanings": "An adsorption energy is from the clean slab and the free atom, and is negative where the atom binds. A barrier for hopping is the highest saddle on the lowest route that was found from the adatom's lowest site to a copy of it, less that site's energy. A structure counts as rearranged, and not as a site, if an atom of the slab has left its place, or if the adatom lies over 2 Å below where it would touch the slab from above (by covalent radii).", "doubts": ["Some of these results are doubtful; see the notes after them."], "energies_eV": {"barrier for hopping, in the easiest direction": {"PBEsol": 0.168, "r²SCAN+rVV10": 0.122, "RPBE": 0.119}, "adsorption energy": {"PBEsol": -4.21, "r²SCAN+rVV10": -3.776, "RPBE": -3.05}}, "agreement_between_methods": ["The barrier for hopping spans 0.049 eV among these 3 methods, or 36% of their mean size.", "The adsorption energy spans 1.160 eV among these 3 methods, or 32% of their mean size.", "They agree on the sign of each energy that more than one of them gives."], "rates_per_second": {"about": "At 25, 100, 250 and 400 °C, for crossing one copy of that saddle from the site that its barrier counts from, by transition-state theory with no tunnelling or recrossing. Every method takes PBEsol's prefactors, which treat the adatom alone, on a held slab, as a quantum harmonic oscillator. The prefactors haven't been checked against measurements, and an error of 0.1 eV in a barrier changes a rate 49-fold at 25 °C and 5.6-fold at 400 °C.", "hopping, in the easiest direction": {"prefactor": "3.1e12, 3.1e12, 3.1e12, 3.1e12 (from vibrations of 4.1, 4.1 and 6.5 THz at the site, and 5.4 and 6.5 THz across the saddle)", "note": "The barrier is under 3 kT from 250 °C in r²SCAN+rVV10 and RPBE, and from 400 °C in PBEsol. The motion is then no longer by separate hops, and the rate is only a scale.", "PBEsol": "4.5e9, 1.7e10, 7.5e10, 1.7e11", "r²SCAN+rVV10": "2.7e10, 7.0e10, 2.1e11, 3.8e11", "RPBE": "3.0e10, 7.7e10, 2.2e11, 4.0e11", "fastest_over_slowest": "6.7, 4.6, 3, 2.3"}}, "routes_in_PBEsol": {"barrier for hopping, in the easiest direction": "Routes of this height span the whole plane. On the corrected potential one of them has 2 moves, of 1.6 and 1.6 Å, and advances by (1.4, -2.4) Å."}, "sites_and_saddles_in_PBEsol": {"lowest site": {"place": "an hcp hollow (above an atom of the second layer)", "nearest_neighbours_A": "3 Pd at 2.34", "height_over_the_clean_slab's_outermost_atom_A": 1.65, "most_displaced_atom_of_the_slab": "Pd, by 0.09 Å", "adatom's_Bader_charge_e": 0.43, "adatom's_Hirshfeld_moment_muB": 2.39, "cell's_moment_muB": 13.95, "change_in_the_work_function_eV": -0.46, "atoms_around_the_adatom_A": "Co 0.00 0.00 0.00; Pd -1.45 0.84 -1.63; Pd 1.45 0.84 -1.63; Pd 0.00 -1.67 -1.63; Pd -2.74 -1.58 -1.63; Pd 0.00 3.17 -1.63; Pd 2.75 -1.58 -1.63; Pd 0.00 0.00 -3.86"}, "saddle of the hop": {"energy_over_the_lowest_site_eV": 0.168, "place": "a bridge", "nearest_neighbours_A": "2 Pd at 2.29, 1 Pd at 2.71", "height_over_the_clean_slab's_outermost_atom_A": 1.65, "most_displaced_atom_of_the_slab": "Pd, by 0.17 Å", "adatom's_Bader_charge_e": 0.42, "adatom's_Hirshfeld_moment_muB": 2.38, "cell's_moment_muB": 12.87, "change_in_the_work_function_eV": -0.47, "adatom's_rough_share_of_the_motion_along_the_path": 0.94, "atoms_around_the_adatom_A": "Co 0.00 0.00 0.00; Pd 0.82 -1.30 -1.70; Pd -0.72 1.36 -1.70; Pd -1.93 -1.12 -1.54; Pd 2.03 1.17 -1.54; Pd 0.73 0.42 -3.86; Pd -0.64 -3.56 -1.64; Pd -3.41 1.23 -1.64; Pd 3.50 -1.17 -1.64; Pd 0.74 3.62 -1.64"}, "other site 1": {"energy_over_the_lowest_site_eV": 0.032, "place": "an fcc hollow (above no atom of the second layer)", "nearest_neighbours_A": "3 Pd at 2.34", "height_over_the_clean_slab's_outermost_atom_A": 1.67, "most_displaced_atom_of_the_slab": "Pd, by 0.09 Å", "adatom's_Bader_charge_e": 0.43, "adatom's_Hirshfeld_moment_muB": 2.36, "cell's_moment_muB": 12.67, "change_in_the_work_function_eV": -0.47, "atoms_around_the_adatom_A": "Co 0.00 0.00 0.00; Pd 1.44 -0.83 -1.64; Pd 0.00 1.67 -1.64; Pd -1.44 -0.83 -1.64; Pd -2.74 1.58 -1.65; Pd 2.74 1.58 -1.65; Pd 0.00 -3.17 -1.65"}}, "clean_surface": {"work_function_eV": {"PBEsol": 5.4, "r²SCAN+rVV10": 5.29, "RPBE": 5.04}, "top_layer's_d_band_centre_from_the_Fermi_level_eV": {"PBEsol": {"Pd": -1.79}}, "largest_Hirshfeld_moment_of_an_atom_muB": {"PBEsol": 0.0, "r²SCAN+rVV10": 0.5, "RPBE": 0.41}}, "free_atom": {"moment_muB": {"PBEsol": 3.0, "r²SCAN+rVV10": 3.0, "RPBE": 3.0}}, "notes_on_the_results": {"doubts": ["The clean slab is magnetic in r²SCAN+rVV10 (up to 0.50 μB on an atom) and RPBE (up to 0.41 μB on an atom), but not in PBEsol. That magnetism may be an error of the functional, which its values then carry."]}, "run_times": ["r²SCAN+rVV10 relaxation of a bulk metal in the DFT code (1 atoms): 9 s on 8 vCPUs (AMD EPYC).", "r²SCAN+rVV10 relaxation of a clean slab (64 atoms): 696 s on 16 vCPUs (AMD EPYC).", "PBEsol relaxation of a bulk metal in the DFT code (1 atoms): 7 s on 8 vCPUs (AMD EPYC).", "PBEsol relaxation of a clean slab, 2 runs (64 atoms): 76 to 222 s each on 16 vCPUs (AMD EPYC).", "search for sites and paths on the learned potential PET-OMat-S v1.0.0 (65 atoms): 109 s on 8 vCPUs (AMD EPYC).", "PBEsol single points that steer the search in the DFT code, 3 runs (65 atoms): 127 to 282 s each on 16 vCPUs (AMD EPYC, Intel Xeon, Intel Xeon 6975P-C).", "search for sites and paths on the learned potential PET-OMat-S v1.0.0, corrected to the DFT points so far, 2 runs (65 atoms): 95 to 98 s each on 8 vCPUs (AMD EPYC, Intel Xeon).", "PBEsol points that settle a minimum, and its search for lower states, in the DFT code, 2 runs (65 atoms): 335 to 468 s each on 16 vCPUs (AMD EPYC 9755, Intel Xeon).", "PBEsol points that settle a saddle, and its search for lower states, in the DFT code (65 atoms): 900 s on 16 vCPUs (AMD EPYC 9755).", "PBEsol single point of a clean slab, with the search for lower states, in the DFT code (64 atoms): 229 s on 16 vCPUs (AMD EPYC).", "PBEsol states of a free atom in the DFT code (1 atoms): 26 s on 8 vCPUs (AMD EPYC).", "PBEsol single points for the adatom's vibrations in the DFT code, 2 runs (65 atoms): 397 to 434 s each on 16 vCPUs (Intel Xeon).", "r²SCAN+rVV10 single point of a clean slab, with the search for lower states, in the DFT code (64 atoms): 291 s on 16 vCPUs (AMD EPYC).", "r²SCAN+rVV10 states of a free atom in the DFT code (1 atoms): 152 s on 8 vCPUs (AMD EPYC).", "r²SCAN+rVV10 points that settle a minimum, and its search for lower states, in the DFT code, 2 runs (65 atoms): 3,416 to 4,866 s each on 16 vCPUs (Intel Xeon, Intel Xeon 6975P-C).", "r²SCAN+rVV10 points that settle a saddle, and its search for lower states, in the DFT code (65 atoms): 1,206 s on 16 vCPUs (Intel Xeon).", "RPBE relaxation of a bulk metal in the DFT code (1 atoms): 12 s on 8 vCPUs (AMD EPYC).", "RPBE relaxation of a clean slab, 2 runs (64 atoms): 30 to 203 s each on 16 vCPUs (AMD EPYC).", "RPBE single point of a clean slab, with the search for lower states, in the DFT code (64 atoms): 193 s on 16 vCPUs (AMD EPYC).", "RPBE states of a free atom in the DFT code (1 atoms): 30 s on 8 vCPUs (AMD EPYC).", "RPBE points that settle a minimum, and its search for lower states, in the DFT code, 2 runs (65 atoms): 1,896 to 2,332 s each on 16 vCPUs (AMD EPYC 9755, Intel Xeon).", "RPBE points that settle a saddle, and its search for lower states, in the DFT code (65 atoms): 530 s on 16 vCPUs (AMD EPYC)."]}